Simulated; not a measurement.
{"formula": "FeCuSb", "space_group": "P4/nmm", "property": "vacancy", "of": {"defect": "Fe vacancy", "charge": 0}, "method": {"name": "r²SCAN supercell, relaxed in a fixed cell", "program": "dft", "known_error": "In 25 pure metals the vacancy's energy was 0.3 eV from the measured one on average and up to 1.1 eV off; no alloy or metallic compound was checked, and of magnetic compounds only two oxides, whose O vacancies were 0.3 and 0.9 eV too high."}, "notes": ["It is in a ferromagnetic supercell of 48 atoms that repeats every 10.0 Å.", "The values leave out spin–orbit coupling.", "The remaining notes are on the crystal's structure and ground state.", "r²SCAN puts the magnetic metals Cr, Fe and Co too low in energy beside many of their compounds, so one that has been made can seem unstable, most of all where that element is among its competing phases.", "In square sheets of Fe in tetrahedra, r²SCAN gives moments that are too large, and often a gap. Real crystals with such sheets are mostly metals, with smaller moments or, as in FeSe and LiFeAs, no magnetic order.", "r²SCAN can give a metal moments that are too large, or that the real one lacks, and can choose the wrong order."], "caution": "Some of these results are doubtful; see the notes after them.", "structure": {"origin_choice": 2, "cell": {"a": 3.874, "c": 6.372}, "sites": [["Fe", "2a", 0.75, 0.25, 0], ["Cu", "2c", 0.25, 0.25, 0.2771], ["Sb", "2c", 0.25, 0.25, 0.6965]], "relaxed_in": "r²SCAN", "starting_structure": "a calculated one from the Materials Cloud three-dimensional crystals database, as copied in the data set Massive Atomic Diversity"}, "values": {"formation_energy_with_its_atom_put_in_its_element_eV": 0.57, "the_same_with_no_atom_moved_eV": 0.74, "element_as": "ferromagnetic bcc Fe (space group Im-3m)", "change_of_net_moment_muB": -2.2}, "ground_state": {"method": "r²SCAN", "program": "dft", "energy_above_hull_meV_per_atom": 45, "magnetic_order": "ferromagnetic"}, "notes_on_the_results": {"notes": ["Relaxing moves the nearest atoms: 4 Cu by 0.07 Å inwards; 4 Sb by 0.12 Å inwards; 4 Fe by 0.09 Å outwards.", "A learned potential (PET-OMat) gave DFT its first guess, and found no other low minimum by pushing the atoms around this vacancy.", "The crystal lies above a mixture that has elemental Fe, so Fe's chemical potential in it may be above the element's, which would raise the energy by as much."]}, "run_times": {"this_property": ["The learned potential PET-OMat, relaxations of a supercell with a vacancy (47 atoms, 1 defect position): 23 s on 16 vCPUs (Intel Xeon).", "r²SCAN relaxation in a fixed cell, 2 runs (3×3×3 k-mesh, spin-polarised, 4 steps): 68 s (48 atoms) and 1.7 min (47 atoms) on 16 vCPUs (Intel Xeon).", "r²SCAN single point, 2 runs (6 atoms, spin-polarised): 6 s (216 k-points) and 19 s (1,536 k-points) on 4 vCPUs (AMD EPYC).", "r²SCAN single point, 2 runs (47 atoms, spin-polarised): 80 s (3×3×3 k-mesh) and 3.0 min (192 k-points) on 16 vCPUs (Intel Xeon).", "Together these used 2.1 vCPU-hours.", "Its runs, timed or not, include those on the perfect crystal, but not any shared ones behind its element's energy."]}}